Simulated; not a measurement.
{"formula": "Sr2CaS3", "space_group": "P-3m1", "property": "electric field gradients and quadrupole couplings", "method": {"name": "r²SCAN+rVV10", "program": "dft", "known_error": "In our tests on 74 crystals, 83 quadrupole couplings of various elements lay typically 10% from the measured ones, and within 25% four times in five, though small ones can be far off."}, "notes": ["The gradients are for atoms at rest. Vzz is the tensor's principal value of largest size. A coupling is the size of eQVzz/h, for the isotope's tabulated quadrupole moment Q (Stone, IAEA, INDC(NDS)-0833, 2021). A site's number counts its element's sites in the structure's order.", "The remaining notes are on the crystal's structure and ground state.", "The gap in r²SCAN+rVV10 is typically 20 to 30% too narrow, by our tests."], "values": {"sites": {"Sr": {"Vzz_1e21_V_per_m2": -0.72, "asymmetry": 0.0, "isotope": "87Sr", "quadrupole_coupling_size_MHz": 5.32, "highest_NQR_line_MHz": 0.886}, "Ca": {"Vzz_1e21_V_per_m2": 0.5, "asymmetry": 0.0, "isotope": "43Ca", "quadrupole_coupling_size_MHz": 0.497, "highest_NQR_line_MHz": 0.106}, "S1": {"Vzz_1e21_V_per_m2": 0.5, "asymmetry": 0.0, "Vzz_axis": "along c", "isotope": "33S", "quadrupole_coupling_size_MHz": 0.837, "highest_NQR_line_MHz": 0.419}, "S2": {"Vzz_1e21_V_per_m2": -0.34, "asymmetry": 0.0, "Vzz_axis": "along c", "isotope": "33S", "quadrupole_coupling_size_MHz": 0.577, "highest_NQR_line_MHz": 0.289}}}, "structure": {"cell": {"a": 4.173, "c": 10.232}, "sites": [["Sr", "2d", "1/3", "2/3", 0.3278], ["Ca", "1a", 0, 0, 0], ["S", "1b", 0, 0, 0.5], ["S", "2d", "1/3", "2/3", 0.845]], "relaxed_in": "r²SCAN+rVV10", "starting_structure": "a calculated one from the Open Quantum Materials Database"}, "ground_state": {"method": "r²SCAN+rVV10", "program": "dft", "energy_above_hull_meV_per_atom": 12, "magnetic_order": "none"}, "notes_on_the_results": {"notes": ["By Löwdin's projections, S1's p orbital along the axis of Vzz holds 1.61 electrons, and the two across it 1.62 each on average; S2's p orbital along the axis of Vzz holds 1.64 electrons, and the two across it 1.63 each on average. These counts move charge from anions to cations, so they compare only between sites with like neighbours, and to about 0.03 electron. In our tests an imbalance of under 0.2 electron followed the gradient poorly."]}, "run_times": {"this_property": ["r²SCAN+rVV10 single point with electric field gradients (6 atoms, 243 k-points): 8 s on 4 vCPUs (AMD EPYC).", "r²SCAN+rVV10 single point (6 atoms, 243 k-points): 9 s on 4 vCPUs (AMD EPYC).", "Together these used 68 vCPU-seconds."]}}